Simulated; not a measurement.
{"formula": "V3Ga", "space_group": "Cmcm", "property": "magnetocrystalline anisotropy and orbital moments", "method": {"name": "r²SCAN with spin–orbit coupling, in the projected form, by second variation, summed by tetrahedra, without the spins' canting", "program": "dft", "known_error": "On 20 ferromagnetic metals in our tests, given their measured structures and orders, it had the measured easy direction for 16 and the anisotropy constant within a factor of two for 10, but another order can reverse its sign. r²SCAN has no unique form for spins that can tilt. On 60 random magnets with small cells, in the DFT code but with smearing, older PAW data and coarser k-meshes, the spin–orbit part in its multicollinear form, which we trust less, differed from the projected form's by a median of 21%, and had the other sign for 6."}, "notes": ["The anisotropy is for 0 K, and includes the dipolar energy. We haven't tested the orbital moments against measurements.", "The remaining notes are on the crystal's structure and ground state.", "r²SCAN can give a metal moments that are too large, or that the real one lacks, and can choose the wrong order."], "caution": "The crystal's structure or ground state is in some doubt; see the notes after the results.", "values": {"anisotropy_constant_MJ_per_m3": 0.015, "anisotropy_energy_meV_per_magnetic_atom": 0.0025, "easy_axis": "a", "hard_axis": "b", "direction_is_clear_of_the_k_point_error": false, "orbital_moments_μB": {"spins along a": {"V2": -0.016}, "spins along c": {"V2": -0.012}}}, "structure": {"cell": {"a": 5.756, "b": 8.804, "c": 4.288}, "sites": [["V", "4c", 0, 0.1321, 0.25], ["V", "8g", 0.2479, 0.3929, 0.25], ["Ga", "4c", 0, 0.6533, 0.25]], "relaxed_in": "r²SCAN", "starting_structure": "a calculated one from the Open Quantum Materials Database"}, "ground_state": {"method": "r²SCAN", "program": "dft", "energy_above_hull_meV_per_atom": 29, "magnetic_order": "antiferromagnetic"}, "notes_on_the_results": {"notes": ["In the calculated order, spins are opposed in 1/3 of the V2–V2 pairs at 2.85 Å and in all at 2.90 Å. An element's sites are numbered as they come in the structure. The real crystal's pattern can be another.", "Spin–orbit coupling is added to the collinear state by second variation. In r²SCAN the spin moments within atomic spheres are V2 ±0.80 μB.", "The easiest direction comes out as a. Spins along c cost 0.0025 meV per magnetic atom more, and along b, the hardest, 0.0049. The barrier between the first two is K = 0.0150 MJ/m³, to within about 0.0329 from the k-points and how they are summed. K is too near its error, so which direction is easier isn't settled.", "In meV per magnetic atom, the energy along c less that along a is made of +0.0093 from spin–orbit coupling in second variation with smearing, +0.0007 from removing the smearing and −0.0075 from the dipolar fields between the atoms (without a sample's shape). Half the change in each element's spin–orbit energy is V +0.0088, Ga +0.0005. That splits what two elements cause together equally between them, and would add up to the first part if second order were exact.", "Orbital moments are means over a site's atoms, projected on orthogonalised (Löwdin) atomic orbitals, in second variation, and positive where parallel to the atom's spin.", "The dipolar part is summed over the spin density of the run without spin–orbit coupling. It leaves out each atom's field on itself, taking an atom to be all the points that lie nearest to it. With touching spheres as the atoms, it would be −0.0076 meV per magnetic atom, in place of −0.0075.", "In its projected form, r²SCAN sees the spin density only along the direction that is being tested, so a tilt of the spins away from that direction has no exchange field. Symmetry lets the spins cant when they lie along some of these directions. The projected form leaves out the energy of that canting, which can exceed the whole anisotropy, and reverse its sign.", "The finest k-mesh has 3,528 points. The directions' energies are summed on it by tetrahedra, which have no smearing but converge more slowly with the k-mesh. The density, the spin and orbital moments and the elements' shares have a Gaussian smearing of 0.1 eV. The PAW data and the cutoff, of 429 eV, are the defaults of the DFT code.", "The remaining notes are on the crystal's structure and ground state.", "The crystal lies 29 meV per atom above another structure of this formula, one from our own calculations in space group Fm-3m."]}, "run_times": {"this_property": ["r²SCAN single point (8 atoms, 441 k-points, spin-polarised): 26 s on 4 vCPUs (Intel Xeon).", "NumPy and SciPy, dipolar sum over the spin density: 3 s on 4 vCPUs (Intel Xeon).", "r²SCAN single point with force-theorem magnetic anisotropy, continued from the converged state (8 atoms, 441 k-points, 3,528-point k-mesh for the non-self-consistent bands, spin-polarised): 4.3 min on 4 vCPUs (Intel Xeon).", "Together these used 19 vCPU-minutes."]}}